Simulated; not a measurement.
{"formula": "ScIn2NpO8", "space_group": "Cmmm", "property": "band gap", "method": {"name": "HSE06, without phonons or spin–orbit coupling, but for the values that name the coupling", "program": "dft", "known_error": "In our three tests on gaps that end in an empty f level, HSE06 without spin–orbit coupling lay 0 to 1.1 eV above the measured optical gap."}, "notes": ["The change that spin–orbit coupling makes to the gap is from HSE06 made self-consistent with it.", "Coordinates of k are in the reciprocal axes of the conventional cell."], "structure": {"cell": {"a": 6.836, "b": 7.04, "c": 6.559}, "sites": [["Sc", "2a", 0, 0, 0], ["In", "4l", 0, 0.5, 0.2394], ["Np", "2d", 0, 0, 0.5], ["O", "4g", 0.2968, 0, 0], ["O", "4h", 0.3004, 0, 0.5], ["O", "8n", 0, 0.1821, 0.2669]], "relaxed_in": "r²SCAN", "starting_structure": "a calculated one from the Alexandria database"}, "values": {"band_gap_eV": 2.24, "gap_type": "indirect", "valence_top_at": "Γ", "conduction_bottom_at": "zone-boundary point k = (0, 1, 0.5)", "least_direct_gap_eV": 2.31, "least_direct_gap_at": "Γ", "band_gap_with_spin_orbit_eV": 2.0, "gap_type_with_spin_orbit": "indirect, but nearly direct", "least_direct_gap_with_spin_orbit_eV": 2.01}, "ground_state": {"method": "r²SCAN", "program": "dft", "energy_above_hull_meV_per_atom": 70, "band_gap_eV": 0.67, "band_gap_with_spin_orbit_eV": 0.56, "magnetic_order": "none"}, "notes_on_the_results": {"notes": ["The coupling changes the ground state's gap by at most a third, and on average narrows its direct gaps by under a third of the least one, so the bands are taken not to be inverted by it."]}, "run_times": {"this_property": ["HSE06 single point with band energies (12 atoms, 108 k-points, bands at 7 k-points): 2.5 min on 16 vCPUs (Intel Xeon).", "HSE06+SOC single point with band energies (12 atoms, 108 k-points, bands at 2 k-points): 16 min on 16 vCPUs (AMD EPYC).", "Together these used 5.1 vCPU-hours."]}}